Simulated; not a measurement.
{"formula": "Ba3Lu4O9", "space_group": "R3", "property": "lattice thermal conductivity", "of": {"temperature_K": 300}, "method": {"name": "the phonons' Boltzmann equation with three-phonon, four-phonon and isotope scattering, and wave-like tunnelling between branches, on forces from r²SCAN", "program": "The DFT code, phono3py 4.13 and FourPhonon 1.3, with our own scripts for the force constants", "known_error": "In our test of r²SCAN near 300 K on 7 crystals with such strongly damped phonons, it was typically a factor of 1.4 from the measured value, and mostly too low."}, "notes": ["The crystal is taken as perfectly ordered, and any mixing of its elements on one kind of site, as in a solid solution, would usually lower the conductivity, and greatly if their masses differ widely.", "The conductivity is a mean over directions, for the perfect lattice as it is at 0 K, whether or not that survives to this temperature.", "The force constants were fitted to the forces in 92 randomly displaced supercells, with Born charges found by perturbation theory with r²SCAN.", "The strongest bonds set the cubic forces' share, which says little of a loosely held atom.", "The carriers' medians are weighted by the heat that each mode carries, and that of the free path needn't be the product of the other two. These medians follow whichever modes still carry the heat, so more scattering can raise them.", "Branches are counted from the lowest at each wavevector.", "The phonons' mesh has 441 wavevectors, and a listed mode's share of the heat is that of all its equivalent wavevectors together. The modes nearest Γ also stand for the longer waves that the mesh misses, so their shares, and those of the lowest frequencies, depend on the mesh.", "Tunnelling between branches is in the conductivity, and is left out of the shares of the heat and of the medians. Tunnelling isn't calculated again for any figure in grains, with one isotope or without four-phonon scattering.", "The grains' walls are taken to scatter every phonon.", "Wavevectors q are in the reciprocal axes of the conventional cell.", "The remaining notes are on the crystal's structure and ground state.", "The gap in r²SCAN is typically 20 to 30% too narrow, by our tests."], "caution": "Some of these results are doubtful; see the notes after them.", "structure": {"cell": {"a": 5.999, "c": 24.866}, "sites": [["Ba", "3a", 0, 0, 0], ["Ba", "3a", 0, 0, 0.1617], ["Ba", "3a", 0, 0, 0.5829], ["Lu", "3a", 0, 0, 0.2987], ["Lu", "3a", 0, 0, 0.4234], ["Lu", "3a", 0, 0, 0.7373], ["Lu", "3a", 0, 0, 0.8623], ["O", "9b", 0.0009, 0.5413, 0.5808], ["O", "9b", 0.0137, 0.4429, 0.0247], ["O", "9b", 0.1133, 0.7645, 0.4684]], "relaxed_in": "r²SCAN", "starting_structure": "a calculated one from the Materials Project"}, "values": {"conductivity_W_per_m_K": 1.6, "conductivity_by_axis_W_per_m_K": {"a": 1.6, "b": 1.6, "c": 1.8}, "isotopically_pure_conductivity_W_per_m_K": 1.6, "conductivity_in_100_nm_grains_W_per_m_K": 1.4, "lattice_thermal_diffusivity_mm2_per_s": 0.74, "isochoric_heat_capacity_MJ_per_m3_K": 2.2, "heat_carriers": {"median_free_path_nm": 9.1, "median_speed_km_per_s": 2.1, "median_lifetime_ps": 3.3, "percent_of_heat_capacity_that_carries_half_the_heat": 0.67}, "frequency_below_which_heat_is_carried_cm-1": {"50%": 49, "90%": 236}, "percent_of_heat_by_frequency_cm-1": {"0 to 50": 53, "50 to 100": 18, "100 to 150": 13, "150 to 200": 3, "200 to 250": 4, "250 to 300": 3, "300 to 350": 2, "over 350": 3}, "percent_of_heat_by_branch": {"1": 11, "2": 25, "3": 10, "4": 16, "5": 2, "6": 3, "7 to 48": 33}, "modes_that_carry_the_most_heat": [{"branch": 4, "at": "q = (1/7, 0, 0)", "equivalent_wavevectors": 6, "frequency_cm-1": 46, "speed_km_per_s": 4.7, "lifetime_ps": 9.1, "percent_of_heat": 8.5}, {"branch": 2, "at": "q = (1/7, 0, 0)", "equivalent_wavevectors": 6, "frequency_cm-1": 24, "speed_km_per_s": 2.4, "lifetime_ps": 28, "percent_of_heat": 6.8}, {"branch": 3, "at": "q = (0, 0, 1/3)", "equivalent_wavevectors": 2, "frequency_cm-1": 24, "speed_km_per_s": 5.2, "lifetime_ps": 37, "percent_of_heat": 5.9}, {"branch": 1, "at": "q = (0, 0, 1/3)", "equivalent_wavevectors": 2, "frequency_cm-1": 10, "speed_km_per_s": 2.3, "lifetime_ps": 120, "percent_of_heat": 3.7}, {"branch": 2, "at": "q = (0, 1/7, 1/3)", "equivalent_wavevectors": 6, "frequency_cm-1": 25, "speed_km_per_s": 2.2, "lifetime_ps": 21, "percent_of_heat": 3.4}, {"branch": 2, "at": "q = (0, 0, 1/3)", "equivalent_wavevectors": 2, "frequency_cm-1": 11, "speed_km_per_s": 2.2, "lifetime_ps": 110, "percent_of_heat": 3.2}, {"branch": 2, "at": "q = (1/7, 0, 1/3)", "equivalent_wavevectors": 6, "frequency_cm-1": 27, "speed_km_per_s": 2.3, "lifetime_ps": 16, "percent_of_heat": 2.8}, {"branch": 4, "at": "q = (0, 1/7, 1/3)", "equivalent_wavevectors": 6, "frequency_cm-1": 50, "speed_km_per_s": 4.4, "lifetime_ps": 2.8, "percent_of_heat": 1.9}], "heat_capacity_weighted_anharmonic_linewidth_percent_of_frequency": 5.5, "cubic_forces_at_classical_thermal_displacements_percent_of_harmonic": 15, "four_phonon_percent_of_heat_carrying_phonons_scattering": 10, "tunnelling_percent_of_conductivity": 31}, "ground_state": {"method": "r²SCAN", "program": "dft", "energy_above_hull_meV_per_atom": 0, "magnetic_order": "none"}, "notes_on_the_results": {"notes": ["The conductivity would be 9% higher without four-phonon scattering, and unchanged in the relaxation-time approximation.", "Our own correction for the longest sound waves, which phono3py's mesh samples poorly, gives 7% of the conductivity.", "At 300 K its phonons are strongly damped. Heat then also shifts their frequencies, which is left out, and can change the value by a third or more.", "A separate calculation of its harmonic spectrum, by frozen waves, found no imaginary mode at its own wavevectors."]}, "run_times": {"this_property": ["Drawing of randomly displaced supercells: 2 s on 4 vCPUs (Intel Xeon).", "r²SCAN single point, 76 runs: from 11 s (48 atoms, 2×2×2 k-mesh) to 80 s (80 atoms, 6 k-points) on 16 vCPUs, summing to 40 min.", "r²SCAN single point, 20 runs: from 22 s (64 atoms, 2 k-points) to 81 s (80 atoms, 2 k-points) on 4 vCPUs, summing to 15 min.", "r²SCAN DFPT permittivity and Born charges with their ground state (16 atoms, 49 k-points, 64-point k-mesh for the field's response in a reduced basis): 2.8 min on 16 vCPUs (AMD EPYC).", "phono3py and FourPhonon, phonon Boltzmann transport with three-phonon scattering and randomly sampled four-phonon processes, after a fit of force constants to given forces (16 atoms, 441 three-phonon q-points): 5.1 min on 16 vCPUs (Intel Xeon).", "Together these used 14 vCPU-hours."]}}